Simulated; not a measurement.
{"material": "amorphous SiO₂/largely crystalline HfO₂ with an oxide layer of 50% La and 50% Nb", "family": "dipole layers between amorphous silica and largely crystalline hafnia", "design": {"dopant": "La", "codopant": "Nb", "share": 50}, "added_cations_1e14_per_cm2": {"La": 3.63, "Nb": 3.63}, "method": "Learned potentials made this structure. NEP89 quenched the two films, and PET-MAD relaxed them, and then, with every mass set to 25 u, melted the middle of the stack at 5000 K, held it at 3200 K for 4.5 ps, cooled it to 1400 K in 9 ps and then to 100 K, and relaxed it. r²SCAN at 500 eV (PAW, Γ point, dipole correction) then relaxed it for up to 12 steps, towards 0.12 eV/Å. Atoms tagged 0 stayed where the potentials put them, and those tagged 2 moved as one body. The undoped stacks' and crystalline oxides' values were calculated beforehand in the DFT code, with the same PAW files. A threshold shift is the vacuum step of a blank, which is the same stack with a layer of HfO₂, less this stack's.", "check_against_measurements": "This method missed its check: for six elements, differences between mean shifts were 0.32 V off, where 0.25 was allowed and predicting no change gives 0.44. That supports a large change's direction, and not its size. The other quantities are unchecked. No measured shift was compared for Nb.", "limits": "There is no silicon channel, gate metal or fixed charge, and the layer was put at the interface by hand. The potentials have no explicit long-range electrostatics. PET-MAD's energies favour large dipoles more than r²SCAN's do, so it probably exaggerates differences between layers. The slab's free faces can set its gap. The melt's height is fixed by an assumed volume for each oxide, which the added thickness mostly repeats.", "note": "This is one small glass. Its step scatters from glass to glass by 0.6 to 1.2 V, depending on the layer, so only the mean of many is a prediction. A state's shares are as the DFT code divides it among the atoms, and another division would give other shares.", "zero_of_the_shifts": "The blank only adds HfO₂ to HfO₂, which should shift nothing, yet its vacuum step lies 0.26 ± 0.05 V from that of the stack with no layer, for an unknown cause. So the zero of these shifts is unsure by about that much, and those from the blank were mostly more negative than the measured ones.", "threshold_shift_of_all_cells_V": {"mean": -0.347, "standard_error": 0.067, "cells": 127, "mean_from_the_stack_with_no_layer": -0.077}, "r2SCAN": {"vacuum_step_hafnia_less_silica_eV": -1.786, "slab_gap_eV": 3.865, "highest_filled_state_shares": {"O": 0.94, "Si": 0.04, "Hf": 0.0, "La": 0.02, "Nb": 0.0}, "lowest_empty_state_shares": {"O": 0.34, "Si": 0.01, "Hf": 0.03, "La": 0.07, "Nb": 0.55}, "threshold_shift_V": 0.236, "largest_force_left_eV_per_angstrom": 0.081, "dopants": {"La": {"effective_coordination_number": 5.34, "oxygen_bond_angstrom": 2.417, "share_of_its_oxygens_on_Si": 0.32, "share_of_its_oxygens_on_Hf": 0.37}, "Nb": {"effective_coordination_number": 4.33, "oxygen_bond_angstrom": 1.91, "share_of_its_oxygens_on_Si": 0.16, "share_of_its_oxygens_on_Hf": 0.47}}, "Si_O_Si_bridges": 45, "oxygens_on_one_Si": 6, "O_O_bonds": 0}, "structure_from_the_learned_potentials": {"cell_angstrom": [10.5, 10.5, 30.0], "elements": "O O Si O O O O O O O Si O O O Si Si O O Si Si O O Si Si O O Si O Si Si O Si Si Si Si Si O Si Si O Si O Si O O O O O Si O O O O O O Si O O O O O O O Si O O Si O O O O O Hf O O Hf O O O O O Hf Hf Hf O Hf O O O O Hf O O O Hf O O Hf Hf O O O O O O O Hf O O O Hf Hf Hf O O O O O O O O Hf O O O Hf Hf Hf O Hf O Hf O O Hf O O O O Hf Hf Hf O O O O La Nb O O O O O O La Nb O O O La O O Nb La Nb O O O", "tags": "010111010010110100001001011111000111000000000101000011110111110111111000211212212211112222212211112211211212211121122121221121121222211211221221111111111111111111111111", "positions_angstrom": [[8.918, 8.432, 8.536], [2.751, 0.738, 12.221], [9.775, 1.052, 7.302], [7.24, 10.486, 11.008], [0.588, 9.472, 13.074], [5.048, 1.172, 11.159], [4.837, 8.443, 8.134], [10.068, 6.988, 12.775], [6.283, 1.078, 8.749], [0.777, 1.049, 6.714], [7.963, 9.742, 12.234], [5.702, 6.305, 5.705], [0.588, 9.525, 9.898], [4.915, 6.784, 10.145], [7.134, 6.383, 6.577], [0.011, 0.459, 12.844], [3.78, 4.45, 5.45], [2.109, 9.531, 5.59], [1.842, 8.138, 6.431], [5.511, 2.351, 8.104], [7.084, 9.255, 13.476], [2.535, 3.349, 7.404], [4.111, 5.93, 6.101], [7.948, 4.107, 10.572], [6.579, 3.515, 7.881], [8.906, 0.384, 13.117], [0.673, 0.696, 9.898], [4.026, 5.047, 11.812], [0.578, 7.948, 13.582], [9.796, 8.47, 9.942], [4.159, 5.885, 7.725], [8.142, 3.76, 7.603], [2.794, 3.078, 8.973], [2.35, 1.849, 13.307], [2.536, 4.512, 11.566], [10.268, 5.976, 11.525], [8.94, 2.442, 7.002], [2.239, 0.499, 6.288], [9.228, 8.556, 6.945], [8.087, 7.658, 6.176], [5.133, 6.892, 8.568], [8.111, 5.044, 6.578], [3.501, 2.99, 6.139], [4.367, 2.756, 9.172], [4.866, 2.257, 6.629], [0.211, 1.103, 11.39], [2.849, 6.98, 5.782], [6.6, 4.964, 10.79], [3.508, 9.333, 8.463], [3.264, 0.193, 7.569], [6.653, 6.576, 8.12], [2.259, 8.384, 8.0], [8.944, 8.835, 11.296], [10.257, 6.921, 10.192], [2.397, 3.282, 12.616], [3.969, 10.471, 11.426], [0.204, 7.961, 6.488], [2.359, 4.214, 9.981], [7.396, 2.567, 10.806], [5.841, 6.637, 12.711], [4.406, 9.3, 12.385], [0.807, 1.492, 13.847], [8.663, 4.085, 9.114], [6.496, 1.255, 10.416], [3.486, 9.836, 9.997], [9.149, 4.774, 11.491], [5.392, 5.863, 11.41], [1.895, 1.705, 9.455], [1.263, 5.443, 11.81], [9.102, 10.183, 6.693], [2.8, 1.732, 5.357], [9.939, 0.973, 8.922], [10.438, 7.896, 24.216], [5.08, 2.475, 20.552], [8.71, 2.494, 20.617], [6.938, 2.648, 24.219], [8.656, 7.724, 20.898], [1.691, 3.942, 24.591], [3.438, 1.173, 22.829], [1.593, 7.734, 20.309], [10.436, 9.148, 22.633], [3.438, 2.647, 24.217], [5.282, 0.932, 19.239], [10.389, 9.001, 20.529], [10.409, 10.416, 18.962], [8.658, 6.38, 19.352], [8.688, 1.503, 24.643], [3.438, 6.424, 22.831], [6.939, 6.423, 22.831], [8.686, 9.192, 24.591], [8.688, 5.311, 23.118], [8.679, 10.295, 20.916], [10.439, 6.426, 22.827], [1.687, 1.501, 24.641], [1.599, 0.977, 19.08], [10.463, 2.461, 18.847], [5.146, 7.734, 20.738], [10.463, 3.763, 20.466], [3.438, 7.897, 24.218], [5.188, 1.501, 24.642], [1.642, 10.241, 20.942], [9.906, 7.98, 18.823], [10.437, 1.174, 22.83], [1.199, 7.212, 17.236], [5.203, 10.249, 20.958], [5.189, 6.751, 24.643], [5.287, 6.237, 19.222], [6.937, 9.147, 22.634], [10.437, 3.898, 22.636], [6.867, 2.381, 18.827], [6.928, 8.881, 20.528], [8.702, 1.127, 19.062], [6.939, 7.896, 24.218], [1.842, 4.81, 17.169], [4.506, 1.642, 17.529], [5.184, 3.942, 24.591], [8.684, 3.943, 24.593], [1.745, 5.003, 20.907], [6.938, 1.174, 22.831], [8.622, 6.659, 17.144], [8.69, 6.751, 24.643], [5.188, 0.061, 23.118], [8.771, 9.506, 16.491], [1.94, 2.474, 20.376], [3.438, 3.897, 22.633], [3.472, 3.725, 20.619], [6.996, 3.608, 20.562], [1.687, 0.061, 23.116], [5.281, 5.039, 20.938], [5.188, 5.311, 23.118], [5.187, 9.191, 24.591], [8.686, 0.062, 23.118], [6.938, 3.896, 22.635], [6.959, 10.311, 18.974], [3.385, 8.8, 20.433], [1.686, 9.192, 24.589], [3.418, 10.329, 19.021], [8.731, 4.994, 21.016], [3.438, 9.146, 22.634], [10.438, 2.647, 24.219], [1.888, 6.126, 18.884], [1.687, 5.312, 23.118], [1.687, 6.751, 24.643], [1.95, 1.558, 17.169], [3.568, 5.997, 15.433], [3.253, 1.812, 14.675], [7.364, 0.414, 15.359], [3.513, 0.484, 16.143], [3.615, 7.334, 18.82], [0.032, 7.748, 15.11], [2.086, 7.396, 13.824], [7.219, 4.881, 19.049], [10.421, 5.241, 19.083], [6.288, 2.711, 15.752], [3.894, 3.87, 16.444], [1.733, 6.281, 15.542], [5.682, 4.934, 17.217], [2.55, 9.54, 15.968], [0.833, 4.876, 14.863], [0.139, 3.193, 16.503], [8.61, 4.283, 16.383], [8.554, 1.741, 17.081], [7.136, 3.578, 17.12], [4.773, 8.016, 14.072], [9.745, 8.01, 16.895], [6.896, 7.461, 19.004], [3.601, 4.791, 18.951], [5.159, 10.169, 15.625]]}, "structure_after_r2SCAN": {"cell_angstrom": [10.5, 10.5, 30.0], "elements": "O O Si O O O O O O O Si O O O Si Si O O Si Si O O Si Si O O Si O Si Si O Si Si Si Si Si O Si Si O Si O Si O O O O O Si O O O O O O Si O O O O O O O Si O O Si O O O O O Hf O O Hf O O O O O Hf Hf Hf O Hf O O O O Hf O O O Hf O O Hf Hf O O O O O O O Hf O O O Hf Hf Hf O O O O O O O O Hf O O O Hf Hf Hf O Hf O Hf O O Hf O O O O Hf Hf Hf O O O O La Nb O O O O O O La Nb O O O La O O Nb La Nb O O O", "tags": "010111010010110100001001011111000111000000000101000011110111110111111000211212212211112222212211112211211212211121122121221121121222211211221221111111111111111111111111", "positions_angstrom": [[8.918, 8.432, 8.536], [2.887, 0.595, 12.259], [9.775, 1.052, 7.302], [7.376, 10.513, 11.006], [0.787, 9.378, 13.058], [5.127, 1.134, 11.152], [4.837, 8.443, 8.134], [10.185, 6.974, 12.726], [6.283, 1.078, 8.749], [0.777, 1.049, 6.714], [8.106, 9.729, 12.199], [5.702, 6.305, 5.705], [0.628, 9.504, 9.823], [4.909, 6.787, 10.142], [7.134, 6.383, 6.577], [0.214, 0.364, 12.832], [3.78, 4.45, 5.45], [2.109, 9.531, 5.59], [1.842, 8.138, 6.431], [5.511, 2.351, 8.104], [7.256, 9.23, 13.454], [2.535, 3.349, 7.404], [4.111, 5.93, 6.101], [7.915, 4.113, 10.553], [6.579, 3.515, 7.881], [9.106, 0.31, 13.106], [0.707, 0.674, 9.856], [4.001, 5.072, 11.826], [0.836, 7.821, 13.468], [9.857, 8.435, 9.899], [4.159, 5.885, 7.725], [8.142, 3.76, 7.603], [2.794, 3.078, 8.973], [2.539, 1.778, 13.27], [2.55, 4.468, 11.537], [10.272, 5.938, 11.483], [8.94, 2.442, 7.002], [2.239, 0.499, 6.288], [9.228, 8.556, 6.945], [8.087, 7.658, 6.176], [5.133, 6.892, 8.568], [8.111, 5.044, 6.578], [3.501, 2.99, 6.139], [4.367, 2.756, 9.172], [4.866, 2.257, 6.629], [0.35, 1.032, 11.387], [2.849, 6.98, 5.782], [6.524, 4.899, 10.711], [3.508, 9.333, 8.463], [3.264, 0.193, 7.569], [6.653, 6.576, 8.12], [2.259, 8.384, 8.0], [9.038, 8.792, 11.265], [10.32, 6.882, 10.143], [2.523, 3.155, 12.488], [4.09, 10.395, 11.399], [0.204, 7.961, 6.488], [2.39, 4.252, 9.939], [7.435, 2.56, 10.812], [5.927, 6.557, 12.68], [4.641, 9.225, 12.283], [1.009, 1.402, 13.853], [8.663, 4.085, 9.114], [6.564, 1.242, 10.405], [3.496, 9.827, 9.993], [9.066, 4.83, 11.486], [5.38, 5.842, 11.386], [1.906, 1.713, 9.437], [1.192, 5.257, 11.798], [9.102, 10.183, 6.693], [2.8, 1.732, 5.357], [9.939, 0.973, 8.922], [10.946, 7.711, 24.06], [5.564, 2.307, 20.409], [9.192, 2.329, 20.459], [7.445, 2.463, 24.063], [9.149, 7.566, 20.78], [2.198, 3.756, 24.435], [3.945, 0.988, 22.673], [2.085, 7.58, 20.148], [10.944, 8.963, 22.477], [3.945, 2.462, 24.061], [5.723, 0.805, 19.048], [10.875, 8.822, 20.388], [10.886, 10.244, 18.848], [9.158, 6.219, 19.237], [9.196, 1.318, 24.487], [3.945, 6.239, 22.675], [7.446, 6.238, 22.675], [9.194, 9.006, 24.435], [9.196, 5.126, 22.962], [9.154, 10.133, 20.765], [10.946, 6.24, 22.671], [2.194, 1.316, 24.485], [2.075, 0.799, 18.987], [10.97, 2.29, 18.72], [5.629, 7.582, 20.584], [10.967, 3.603, 20.312], [3.946, 7.712, 24.062], [5.695, 1.316, 24.486], [2.143, 10.077, 20.796], [10.388, 7.81, 18.707], [10.945, 0.989, 22.674], [1.645, 7.056, 17.09], [5.688, 10.1, 20.785], [5.696, 6.566, 24.487], [5.761, 6.091, 19.047], [7.444, 8.962, 22.478], [10.944, 3.713, 22.48], [7.329, 2.223, 18.672], [7.408, 8.741, 20.364], [9.19, 0.967, 18.919], [7.447, 7.711, 24.062], [2.315, 4.645, 16.998], [4.739, 1.676, 17.51], [5.691, 3.757, 24.436], [9.192, 3.758, 24.437], [2.251, 4.842, 20.761], [7.446, 0.989, 22.675], [9.063, 6.508, 17.033], [9.198, 6.566, 24.487], [5.695, -0.124, 22.962], [9.214, 9.372, 16.384], [2.448, 2.323, 20.239], [3.945, 3.712, 22.477], [3.972, 3.576, 20.45], [7.475, 3.427, 20.409], [2.194, -0.124, 22.96], [5.793, 4.877, 20.768], [5.695, 5.126, 22.963], [5.695, 9.006, 24.435], [9.194, -0.123, 22.962], [7.445, 3.711, 22.479], [7.425, 10.173, 18.796], [3.883, 8.635, 20.267], [2.193, 9.007, 24.433], [3.894, 10.14, 18.841], [9.224, 4.824, 20.874], [3.946, 8.961, 22.478], [10.946, 2.462, 24.063], [2.374, 5.971, 18.706], [2.194, 5.126, 22.963], [2.194, 6.566, 24.487], [2.23, 1.151, 17.007], [3.951, 5.993, 15.279], [3.506, 1.8, 14.607], [7.745, 0.322, 15.334], [3.817, 0.398, 16.018], [4.104, 7.198, 18.649], [0.428, 7.545, 15.025], [2.332, 7.215, 13.59], [7.776, 4.675, 18.88], [10.92, 5.086, 18.949], [6.687, 2.653, 15.718], [4.449, 3.856, 16.241], [2.098, 6.133, 15.365], [6.198, 4.927, 17.118], [3.049, 9.399, 15.528], [1.274, 4.673, 14.704], [0.622, 2.979, 16.316], [9.117, 4.133, 16.225], [9.039, 1.633, 16.954], [7.652, 3.508, 17.032], [5.033, 8.043, 14.063], [10.169, 7.87, 16.796], [7.396, 7.288, 18.892], [4.088, 4.664, 18.789], [5.56, 10.186, 15.739]]}, "run_times": ["melt and quench of 2 cells with the learned potential PET-MAD, 64 runs (168 atoms): 2,417 to 5,120 s each on 4 vCPUs (AMD EPYC, Intel Xeon).", "r²SCAN relaxation, 127 runs (168 atoms): 125 to 1,059 s each on 16 vCPUs (AMD EPYC, Intel Xeon).", "HSE06 single point, 4 runs (168 atoms): 414 to 1,059 s each on 16 vCPUs (AMD EPYC, Intel Xeon)."]}